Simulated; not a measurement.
{"material": "amorphous Si₄₂Sr₃₄Al₂₄ oxide", "family": "silicate, aluminate and oxynitride glasses", "design": {"Al": 24, "Mg": 0, "Sr": 34, "La": 0, "Y": 0, "Sc": 0, "Ta": 0, "Ti": 0, "nitrogen": 0}, "nominal_atomic_percent": {"Si": 16.54, "Sr": 13.39, "Al": 9.45, "O": 60.63}, "method": "A learned potential (a NEP fitted to r²SCAN) cooled 15 melts of about 402 atoms from 3620 K at 7 K/ps in LAMMPS. Its dynamics became unstable in 1 more. Anions were kept from pairing in the melts, and any percentage of N in the name is of the anions. The densities and neighbours are the potential's, at 300 K, over the 15 that stayed amorphous. The mean coordination counts the anions around a cation, which lie within 2.4 Å of Al, 2.1 Å of Si and 3.3 Å of Sr. The neighbours are counted in the same way. The rest are means over small cells, which the potential quenched faster. r²SCAN in the DFT code relaxed the atoms without spin, in a cell whose volume the potential had set, and HSE06 was run on the result. A gap lies between a cell's highest filled and lowest empty levels at Γ, so tail and defect states count. The formation energy is from the elements' crystals and O₂ and N₂ molecules, with no correction. The quench is many orders of magnitude faster than any real melt's, and the glass has no hydrogen or pores, so a deposited film may be denser or lighter. This composition may crystallise or unmix when it is really melted.", "check_against_measurements": {"summary": "This method's density was compared with 56 measurements on bulk silicate, aluminate and oxynitride glasses, of which 23 were new after the potential's last refit. It was 4% low on average and 11% low at worst, in the only glass with Ta, and a change between two glasses was off by 3.7% (root mean square). Only one glass had Ti, and every one with nitrogen also had Mg, Sr, Sc, Y or La. The number density is the same quantity over the known mean mass, so it has the same errors. No deposited film was compared, and nor was any gap, formation energy or coordination number.", "properties": {"density": {"bar": "met", "least_change_taken_as_resolved": "8%"}, "number density": {"bar": "met", "least_change_taken_as_resolved": "8%"}}}, "density_g_per_cm3": {"mean": 3.239, "standard_error": 0.011}, "atoms_per_nm3": {"mean": 68.138, "standard_error": 0.221}, "mean_coordination": {"mean": 5.024, "standard_error": 0.014}, "formation_energy_ev_per_atom": {"mean": -3.131, "standard_error": 0.003}, "r2scan_gap_ev": {"mean": 4.212, "standard_error": 0.048}, "hse06_gap_ev": {"mean": 5.257, "standard_error": 0.056}, "each_glass_density_g_per_cm3": [3.26, 3.255, 3.313, 3.223, 3.255, 3.186, 3.232, 3.193, 3.201, 3.16, 3.293, 3.247, 3.269, 3.231, 3.263], "neighbours": {"Al": {"O": {"number": 4.074, "distance_angstrom": 1.771}}, "Si": {"O": {"number": 4.001, "distance_angstrom": 1.636}}, "Sr": {"O": {"number": 6.957, "distance_angstrom": 2.687}}}, "small_cells": {"asked": 6, "relaxed": 6, "with_hse06": 6, "whose_relaxation_ended_early": 0, "with_crystalline_order": 0}, "run_times": ["a learned potential's quench at 7 K/ps in LAMMPS, 4 melts to a run, 4 runs (399 to 401 atoms): 3,150 to 3,203 s each on 4 vCPUs (AMD EPYC).", "a learned potential's quench of 6 small cells in LAMMPS (81 atoms): 183 s on 4 vCPUs (AMD EPYC).", "r²SCAN relaxation, 6 runs (79 to 84 atoms): 23 to 54 s each on 16 vCPUs (AMD EPYC).", "r²SCAN single point, 6 runs (79 to 84 atoms): 7 to 20 s each on 16 vCPUs (AMD EPYC, Intel Xeon).", "HSE06 single point, 6 runs (79 to 84 atoms): 14 to 28 s each on 16 vCPUs (AMD EPYC, Intel Xeon)."]}